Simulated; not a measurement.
{"property": "XPS core-level shifts at a defect", "host": "bulk 2H-WSe₂", "formula": "WSe2", "space_group": "P6_3/mmc", "defect": "Cl on a site of Se next to Cl on a site of Se", "symbol": "Cl_Se–Cl_Se(0)", "charge": 0, "series": ["Core-level shifts of Cl in bulk 2H-WSe₂", "Core-level shifts of the host's atoms around a guest on a site of Se next to Cl on a site of Se in bulk 2H-WSe₂"], "method": "Every value is calculated by DFT, and not measured, in the plane-wave PAW program VASP 6.6.1. The cell has 120 sites, on the measured lattice (Schutte et al., Journal of Solid State Chemistry, 1987, doi:10.1016/0022-4596(87)90057-0), with one mean-value k-point, a cutoff of 320 eV and the PAW files Cl_GW, Se_GW and W_sv. The start is the lowest state of this charge in an earlier search of many sites, shapes and spins, in r²SCAN and HSE06. Its relaxation is in the meta-GGA r²SCAN, as a closed shell. That state's bonds, charges and core levels are used to choose at most three atoms, within 5.5 Å of the defect. On that structure, r²SCAN, the screened hybrid HSE06 and the GGA PBEsol give each one's binding energy as the difference of two total energies (ΔSCF), without and with a whole core hole. Its electron leaves the cell, the valence electrons relax, and the atoms and the other core electrons are held. The hole has no spin, and there is no spin–orbit coupling. Such an energy holds a constant of the PAW file, so only its shift is given, from a reference in the same supercell. Our own code aligns each cell with the perfect one by its far atoms' core levels, and takes out the potential of a charged defect's images, as Kumagai and Oba's point charges (Phys. Rev. B 89, 195205) in the crystal's calculated static permittivity. Bader charges are from critic2, with the smooth valence density summed in the whole density's basins, so they can differ from all-electron ones. The warm-ups start from neutral atoms' density, which in a charged cell draws a harmless warning from VASP's mixer (BRMIX).", "definitions": "A positive shift is to a higher binding energy. It's that between two peaks of one sample, with one Fermi level, in the limit of few defects. A defect that moves the Fermi level also moves all the peaks together, which isn't counted. A charged defect's own potential is counted, with no screening by free carriers or by a nearby defect of the other sign. The initial-state part is from the Kohn–Sham core level in the ground state, and the screening part is the rest, which is negative where the electrons screen the hole better than at the reference. The final state is the one that an SCF with a closed shell reached, and there are no satellites, widths or intensities. Few atoms lie beside a dilute defect, so a shift doesn't show that its peak could be seen. A small v is a vacancy.", "lab_check": "This method missed its lab check, whose mark was a mean miss of 25%. On 36 shifts of a host's atom with one or two known bonds changed, r²SCAN's mean miss was 0.63 eV, or 56% of the measured shifts' mean size (59% in HSE06 and 52% in PBEsol). Of the 34 that were measured at 0.3 eV or more, it gave 33 the right sign and 1 almost no shift, but it gave the smaller shift of Si–H in silicon the wrong sign. All are lines of O, C, Si, Ge or As, so no metal's line was checked, and none was measured at a lone defect in a bulk crystal. They are of the same bond at a surface, at an interface or in a film, where its strain, screening and charge differ. Our shift was too large in 13 of the 14 where our defect was charged (mostly O–H), and too small in 15 of the 22 where it was neutral. On 6 shifts between two forms of a guest, mostly in heavily doped or implanted samples, r²SCAN's mean miss was 2.55 eV (89%), with every sign right. Most of that miss is from two shifts in SiO₂ between forms of opposite charge, which it made about 2.5 times too large.", "known_error": "In our tests in r²SCAN, a cell about twice as large moved 35 shifts at 16 charged defects by a mean 0.02 eV (1.5% of their mean size) and at most 0.08, and 12 shifts at 6 neutral ones by a mean 0.04 eV (6%) and at most 0.15, at a deep defect in silicon. A cutoff of 600 eV with harder PAW files for the light elements moved 20 shifts by a mean 0.01 eV (0.7%). Like atoms' core levels in the perfect cells differ by up to 0.04 eV, and mostly by under 0.01, so a shift of under 0.1 eV means little. Searching 61 defects again, with three times the random moves, found a lower state at 7 of their 183 stable charges (4%).", "lines": [{"line": "Cl 2p", "atom": "Cl1", "which": "the defect's own Cl", "neighbours_in_r²SCAN": "3 W at 2.52 to 2.53 Å and 6 Se at 3.24 to 3.25 Å", "Bader_charge_in_r²SCAN_e": -0.54, "against": "the line of Cl_Se(+1) in the same crystal", "shift_eV": {"r²SCAN": -1.27, "HSE06": -1.32, "PBEsol": -1.21}, "agreement_between_methods": "The three methods agree on the sign. They span 0.11 eV, or 9% of their mean size.", "parts_in_r²SCAN_eV": {"initial_state": -1.05, "screening": -0.22}, "alignment_and_images_included_in_r²SCAN_eV": -0.24, "reference_sites_in_r²SCAN": [{"neighbours": "3 W at 2.47 Å", "Bader_charge_e": -0.56}]}, {"line": "W 4f", "atom": "W4", "which": "the W whose bonds the defect changes most, or one of several such, which is on or near a site of its own, 2.5 Å from the nearest part of the defect", "neighbours_in_r²SCAN": "2 Cl at 2.52 to 2.53 Å, 4 Se at 2.55 Å and 2 W at 2.92 Å", "Bader_charge_in_r²SCAN_e": 1.08, "against": "the line of W in the perfect crystal", "shift_eV": {"r²SCAN": 0.3, "HSE06": 0.31, "PBEsol": 0.29}, "agreement_between_methods": "The three methods agree on the sign. They span 0.02 eV, or 7% of their mean size.", "parts_in_r²SCAN_eV": {"initial_state": 0.39, "screening": -0.09}, "alignment_and_images_included_in_r²SCAN_eV": 0.01, "reference_sites_in_r²SCAN": [{"neighbours": "6 Se at 2.52 Å", "Bader_charge_e": 1.08}]}, {"line": "Se 3d", "atom": "Se8", "which": "of the Se at and around the defect, the one with the largest initial-state shift, which is on or near a site of its own, 3.2 Å from the nearest part of the defect", "neighbours_in_r²SCAN": "3 W at 2.52 to 2.55 Å and 1 Cl at 3.24 Å", "Bader_charge_in_r²SCAN_e": -0.53, "against": "the line of Se in the perfect crystal", "shift_eV": {"r²SCAN": 0.04, "HSE06": 0.04, "PBEsol": 0.05}, "agreement_between_methods": "The three methods agree that it's within 0.1 eV of zero. They span 0.01 eV.", "parts_in_r²SCAN_eV": {"initial_state": 0.08, "screening": -0.04}, "alignment_and_images_included_in_r²SCAN_eV": 0.01, "reference_sites_in_r²SCAN": [{"neighbours": "3 W at 2.52 Å", "Bader_charge_e": -0.54}]}], "structure_in_r²SCAN": {"shape": "One Cl lies on a 3-fold site of Se, with 3 W at 2.52 to 2.53 Å and 6 Se at 3.24 to 3.25 Å. One Cl lies on a 3-fold site of Se, with 3 W at 2.52 to 2.53 Å and 6 Se at 3.24 to 3.25 Å. Those two atoms are 3.77 Å apart.", "largest_force_eV_per_Å": 0.02, "triplet_above_the_closed_shell_at_this_structure_and_k_point_eV": 0.52, "nearest_and_most_shifted_atoms": {"columns": "atom, x, y and z (Å from the defect's middle), Bader charge (e), and initial-state shift (eV; Cl 2p, Se 3d and W 4f) from its own site in the perfect crystal, or for one of the defect's own atoms from its reference", "rows": ["Cl1 -0.002 0.001 1.884 -0.54 -1.05", "Cl2 0.002 -0.001 -1.884 -0.54 -1.05", "W3 1.459 -0.840 -0.001 +1.08 +0.38", "W4 -1.459 -0.840 0.001 +1.08 +0.39", "W5 -0.001 1.687 0.001 +1.07 +0.37", "Se6 3.230 -0.031 -1.642 -0.53 +0.08", "Se7 -3.231 -0.031 1.641 -0.53 +0.08", "Se8 -1.646 -2.780 1.640 -0.53 +0.08", "Se9 -1.647 -2.780 -1.641 -0.54 +0.08", "Se10 3.230 -0.031 1.642 -0.53 +0.08", "Se11 1.582 2.819 -1.641 -0.53 +0.08", "Se12 -3.230 -0.030 -1.640 -0.53 +0.08", "Se13 1.651 -2.781 -1.640 -0.53 +0.08", "Se14 1.582 2.820 1.642 -0.53 +0.08", "Se15 1.651 -2.781 1.638 -0.53 +0.08", "Se16 -1.585 2.826 1.640 -0.53 +0.07", "W17 3.252 1.882 0.000 +1.09 +0.10", "W18 0.003 -3.759 -0.001 +1.09 +0.11", "W19 -3.255 1.888 0.000 +1.09 +0.11"]}, "references": {"Cl_Se(+1)": "One Cl lies on a 3-fold site of Se, with 3 W at 2.47 Å."}, "primitive_cell_Å": ["3.2820 0.0000 0.0000", "-1.6410 2.8423 0.0000", "0.0000 0.0000 12.9600"], "supercell_matrix": [[0, -4, 0], [1, 0, 1], [-5, -3, 0]], "nearest_image_Å": 13.1}, "run_times": ["r²SCAN relaxation in VASP, with core levels and a triplet's single point, 2 runs (120 atoms): 706 to 708 s each on 16 vCPUs (AMD EPYC).", "r²SCAN relaxation of the perfect cell in VASP, with core levels (120 atoms): 341 s on 16 vCPUs (AMD EPYC).", "r²SCAN single point in VASP, and its Bader charges in critic2, 3 runs (120 atoms): 173 to 266 s each on 16 vCPUs (AMD EPYC, Intel Xeon).", "r²SCAN single points without a core hole and with each, in VASP, from a semilocal warm-up, 4 runs (120 atoms): 311 to 651 s each on 16 vCPUs (AMD EPYC, Intel Xeon).", "HSE06 single point without a core hole, in VASP, from a semilocal warm-up, 3 runs (120 atoms): 839 to 1,001 s each on 16 vCPUs (AMD EPYC).", "HSE06 single point with a core hole, in VASP, from a semilocal warm-up, 6 runs (120 atoms): 778 to 1,131 s each on 16 vCPUs (AMD EPYC).", "PBEsol single points without a core hole and with each, in VASP, from a semilocal warm-up, 4 runs (120 atoms): 219 to 360 s each on 16 vCPUs (AMD EPYC, Intel Xeon).", "PBEsol single point without a core hole, in VASP, from a semilocal warm-up (120 atoms): 109 s on 16 vCPUs (AMD EPYC)."]}